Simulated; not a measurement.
{"series": "Loss of X from Ti(OiPr)X3 as a radical, in the gas", "what_changes": "the ligand X", "about": "These values are gathered from the members' own records, and the series may have further members that aren't given here. A pair of members is compared in the methods that have both. The methods disagree on it if two put it in opposite orders, each by more than any stated margin, and it's otherwise too close to tell if one is within that margin. Signs are counted likewise. A percentage is null where the mean size is within the margin. Agreement between methods doesn't show that they're right.", "quantities": [{"quantity": "the reaction's enthalpy at 298 K, in kJ/mol", "methods_and_checks": ["Single points, in Gaussian bases, on PBE0-D3(BJ) structures, with shared vibrational and spin–orbit terms. CCSD(T) is in a triple-zeta basis, with MP2's correction to quadruple zeta. A member may never have been made. The check that follows covers only the members that are marked as within it. On 30 measured transition metals' bond enthalpies (nearly all to F, Cl or methyl, and none of them to Zr or Hf), ωB97M-V is off by a mean of 18 kJ/mol (4.8%), and passes the marks that were set beforehand."], "members": [{"member": "TiCl3(OiPr) (X = Cl)", "note": "It's within the check.", "ωB97M-V": 371.8, "PBE0-D3(BJ)": 386.8, "r²SCAN-D4": 419.7, "ωB97M(2)": 394.5, "CCSD(T)": 391.2}, {"member": "Ti(NMe2)3(OiPr) (X = NMe2, dimethylamido)", "note": "ωB97M-V's reaction energy is 32 kJ/mol below CCSD(T)'s 351 (both electronic), so the main value is unsure.", "ωB97M-V": 307.9, "PBE0-D3(BJ)": 308.3, "r²SCAN-D4": 318.4, "ωB97M(2)": 332.9, "CCSD(T)": 340.4}, {"member": "Ti(OMe)3(OiPr) (X = OMe, methoxo)", "note": "ωB97M-V's reaction energy is 27 kJ/mol below CCSD(T)'s 414 (both electronic), so the main value is unsure.", "ωB97M-V": 372.6, "PBE0-D3(BJ)": 372.3, "r²SCAN-D4": 393.8, "ωB97M(2)": 392.3, "CCSD(T)": 399.5}], "agreement": {"margin": 4.0, "all methods": {"on_each_member's_sign": {"agree": 3, "disagree": 0}, "on_each_pair's_order": {"agree": 2, "disagree": 1}}, "PBE0-D3(BJ) against ωB97M-V": {"on_each_member's_sign": {"agree": 3, "disagree": 0}, "on_each_pair's_order": {"agree": 2, "disagree": 0, "too_close_to_tell": 1}, "mean_difference": 5.03, "mean_absolute_difference_as_percent_of_the_mean_size": 1.5, "mean_absolute_difference_in_changes_between_members_as_percent_of_their_mean_size": 23.6}, "r²SCAN-D4 against ωB97M-V": {"on_each_member's_sign": {"agree": 3, "disagree": 0}, "on_each_pair's_order": {"agree": 2, "disagree": 0, "too_close_to_tell": 1}, "mean_difference": 26.5, "mean_absolute_difference_as_percent_of_the_mean_size": 7.6, "mean_absolute_difference_in_changes_between_members_as_percent_of_their_mean_size": 57.8}, "ωB97M(2) against ωB97M-V": {"on_each_member's_sign": {"agree": 3, "disagree": 0}, "on_each_pair's_order": {"agree": 2, "disagree": 0, "too_close_to_tell": 1}, "mean_difference": 22.5, "mean_absolute_difference_as_percent_of_the_mean_size": 6.4, "mean_absolute_difference_in_changes_between_members_as_percent_of_their_mean_size": 8.2}, "CCSD(T) against ωB97M-V": {"on_each_member's_sign": {"agree": 3, "disagree": 0}, "on_each_pair's_order": {"agree": 2, "disagree": 0, "too_close_to_tell": 1}, "mean_difference": 26.3, "mean_absolute_difference_as_percent_of_the_mean_size": 7.5, "mean_absolute_difference_in_changes_between_members_as_percent_of_their_mean_size": 20.2}}}, {"quantity": "the length of the bond that breaks, in Å", "methods_and_checks": ["Relaxed in PBE0-D3(BJ), in the DFT code. On 33 measured gas-phase bond lengths, PBE0-D3(BJ) is off by a mean of 0.009 Å (0.5%), and passes the marks that were set beforehand."], "members": [{"member": "TiCl3(OiPr) (X = Cl)", "PBE0-D3(BJ)": 2.192}, {"member": "Ti(NMe2)3(OiPr) (X = NMe2, dimethylamido)", "PBE0-D3(BJ)": 1.899}, {"member": "Ti(OMe)3(OiPr) (X = OMe, methoxo)", "PBE0-D3(BJ)": 1.795}]}]}